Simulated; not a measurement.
{"formula": "La5Zr2S12", "space_group": "C2/m", "property": "Bader charges", "method": {"name": "r²SCAN+rVV10, with Bader's analysis of the density", "program": "our DFT code", "known_error": "In our tests on over 100 crystals, our DFT code's and VASP's mean charges of an element differed by 0.01 e in the median, and by about 0.3 e at most, in perchlorates, where our DFT code's match a calculation with all the electrons."}, "notes": ["Sites are numbered by element in the order of the structure's list, and are given only where an element's atoms differ by 0.05 e or more.", "A Bader charge is not an oxidation state: in a salt it's usually smaller, and in an alloy it also counts how the atoms share the space.", "Our own script averages the atoms' charges, and gives any maximum of the density on a bond between two like atoms of a non-metal or metalloid to those atoms.", "Electrons between the atoms, as in an electride, count as an atom's unless the density has a maximum there."], "structure": {"cell": {"a": 15.874, "b": 7.285, "c": 9.084, "beta": 107.28}, "sites": [["La", "2a", 0, 0, 0], ["La", "4i", 0.2989, 0, 0.144], ["La", "4i", 0.3125, 0, 0.6658], ["Zr", "4h", 0, 0.2509, 0.5], ["S", "4i", 0.0027, 0, 0.3117], ["S", "4i", 0.4967, 0, 0.2961], ["S", "8j", 0.1496, 0.2508, 0.069], ["S", "8j", 0.167, 0.2573, 0.5854]], "relaxed_in": "r²SCAN+rVV10", "starting_structure": "a calculated one from the Alexandria database"}, "values": {"mean_charges_e": {"La": 1.96, "Zr": 2.2, "S": -1.19}, "charges_of_unlike_sites_e": {"La1": 2.0, "La2": 1.95, "La3": 1.96, "S1": -1.11, "S2": -1.2, "S3": -1.23, "S4": -1.17}, "mean_basin_volumes_Å3": {"La": 21.4, "Zr": 12.1, "S": 30.8}}, "ground_state": {"method": "r²SCAN+rVV10", "program": "our DFT code", "energy_above_hull_meV_per_atom": 128, "magnetic_order": "none"}, "run_times": {"this_property": ["Our DFT code, r²SCAN+rVV10 single point with Bader charges (19 atoms, 200 k-points): 33 s on 16 vCPUs (AMD EPYC)."]}}